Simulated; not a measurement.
{"formula": "NbNi15Sn4", "space_group": "P4/mmm", "property": "relaxed structure and formation energy", "method": {"name": "r²SCAN", "program": "dft", "known_error": "On alloys and other crystals with few anions or none in our tests, it missed measured formation enthalpies by 0.05 eV per atom and volumes by 1.5% on average. Its competing phases and elements may have used any of our builds. Put on one zero, their energies agreed within 0.13 meV per atom in nine of ten, but about one magnetic run in fifty ended in another state."}, "notes": ["A learned potential took the relaxation's first steps, and DFT finished it. No distortion of lower symmetry was looked for, except any that an order of spins or orbitals brings, so the crystal may be unstable against one.", "The values with spin–orbit coupling rest on a further run, with no atom moved. All the others leave it out.", "The hull is built from a list of measured and predicted phases of these elements, in the same method. Most of those were relaxed by a learned potential and then loosely by DFT, which in a few left the potential's cell as it was.", "In our tests the cohesive energies of 22 transition metals missed by 0.4 eV per atom on average, and a compound carries its elements' errors in proportion.", "The states at the Fermi level are averaged over about 0.1 eV.", "A label such as Ni1 counts that element's sites, in the structure's order.", "The formation energy is relative to bcc Nb, ferromagnetic fcc Ni and grey Sn.", "Our list of phases has no other structure of this formula, so none was compared.", "r²SCAN puts grey tin, the reference for Sn, about 0.1 eV per atom too far below white tin, the metal (against the real difference in Mehl et al., arXiv:2010.07168). So a metal's formation energy can be about 0.1 eV too high for each Sn atom, as our fit to measured intermetallics also finds, with a wide scatter. That changes its energy above the hull only where elemental Sn is a competing phase."], "structure": {"cell": {"a": 3.682, "c": 18.344}, "sites": [["Nb", "1a", 0, 0, 0], ["Ni", "1c", 0.5, 0.5, 0], ["Ni", "2e", 0, 0.5, 0.5], ["Ni", "2h", 0.5, 0.5, 0.197], ["Ni", "2h", 0.5, 0.5, 0.3987], ["Ni", "4i", 0, 0.5, 0.0956], ["Ni", "4i", 0, 0.5, 0.2985], ["Sn", "2g", 0, 0, 0.1993], ["Sn", "2g", 0, 0, 0.3999]], "relaxed_in": "r²SCAN", "before_relaxation": {"source": "a calculated one from the Alexandria database", "space_group": "P4/mmm", "cell": {"a": 3.727, "c": 18.571}, "sites": [["Nb", "1a", 0, 0, 0], ["Ni", "1c", 0.5, 0.5, 0], ["Ni", "2e", 0, 0.5, 0.5], ["Ni", "2h", 0.5, 0.5, 0.197], ["Ni", "2h", 0.5, 0.5, 0.3989], ["Ni", "4i", 0, 0.5, 0.0956], ["Ni", "4i", 0, 0.5, 0.2986], ["Sn", "2g", 0, 0, 0.1994], ["Sn", "2g", 0, 0, 0.3998]]}}, "values": {"formation_energy_eV_per_atom": -0.165, "energy_above_hull_meV_per_atom": 0, "cohesive_energy_eV_per_atom": 4.63, "band_gap_eV": 0.0, "states_at_fermi_level_per_eV_per_atom": 0.2, "unenhanced_sommerfeld_coefficient_mJ_per_K2_per_mol_of_atoms": 0.48, "density_g_per_cm3": 9.67, "volume_Å3_per_atom": 12.44, "magnetic_order": "none", "formation_energy_with_spin_orbit_eV_per_atom": -0.165, "band_gap_with_spin_orbit_eV": 0.0, "states_at_fermi_level_with_spin_orbit_per_eV_per_atom": 0.2, "dimensions_of_bonding": 3, "is_polar": false, "nearest_neighbours_Å": {"Nb–Ni": 2.54, "Ni–Ni": 2.54, "Ni–Sn": 2.59}, "neighbours": {"Nb": "12 Ni (8 at 2.54 and 4 at 2.60 Å) [cuboctahedron]", "Ni1": "8 Ni at 2.54 Å and 4 Nb at 2.60 Å [cuboctahedron]", "Ni2, Ni3, Ni4 and Ni6": "4 Sn at 2.59 to 2.62 Å and 8 Ni at 2.60 to 2.62 Å [cuboctahedron]", "Ni5": "2 Nb at 2.54 Å, 8 Ni (2 at 2.54, 4 at 2.60 and 2 at 2.62 Å) and 2 Sn at 2.65 Å [cuboctahedron]", "Sn1 and Sn2": "12 Ni at 2.59 to 2.65 Å [cuboctahedron]"}, "shortest_distances_of_other_pairs_Å": {"Nb–Sn": 3.66, "Sn–Sn": 3.67, "Nb–Nb": 3.68}, "lowest_mixture_of_other_formulas": [{"formula": "NbNi12Sn3", "space_group": "P4/mmm", "share_of_atoms": 0.8, "formation_energy_eV_per_atom": -0.173, "structure_is_from": "Alexandria"}, {"formula": "Ni3Sn2", "space_group": "Pnma", "share_of_atoms": 0.125, "formation_energy_eV_per_atom": -0.215, "structure_is_from": "the Materials Project"}, {"formula": "Ni", "share_of_atoms": 0.075}], "energy_above_that_mixture_meV_per_atom": 0}, "notes_on_the_results": {"notes": ["The relaxed crystal is itself among the listed phases, one from Alexandria.", "No lower state came from starting with parallel spins."]}, "run_times": {"relaxation_and_ground_state": ["The learned potential PET-OMat, first guess at the structure, which DFT may not use (20 atoms): 10 s on 4 vCPUs (AMD EPYC).", "r²SCAN single point, 4 runs (20 atoms): from 25 s (128 k-points, light settings) to 93 s (128 k-points, spin-polarised, light settings) on 4 vCPUs (Intel Xeon), summing to 3.3 min.", "r²SCAN single point (20 atoms, 900 k-points): 31 s on 16 vCPUs (Intel Xeon).", "r²SCAN relaxation (20 atoms, 144 k-points, 5 steps): 10 s on 16 vCPUs (AMD EPYC).", "r²SCAN single point with band energies (20 atoms, 256 k-points, bands at 124 k-points): 40 s on 16 vCPUs (Intel Xeon).", "r²SCAN single point with density of states (20 atoms, 98 k-points, 784-point k-mesh for the density of states): 11 s on 16 vCPUs (AMD EPYC).", "r²SCAN+SOC single point with density of states (20 atoms, 98 k-points, 784-point k-mesh for the density of states): 81 s on 16 vCPUs (Intel Xeon).", "Together these used 60 vCPU-minutes."]}}